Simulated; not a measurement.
{"formula": "BaAu2SnS4", "space_group": "C222_1", "property": "point defect", "of": {"defect": "La on Ba's site"}, "method": {"name": "r²SCAN+rVV10 supercell at one k-point, searched from several starting structures in PBEsol, corrected for its size, and set against HSE06's band edges", "program": "VASP 6.6.1, with our DFT code for the band edges and the permittivity, and pydefect 0.10.1 for the correction", "known_error": "Twenty donors' levels were 0.15 eV from measured ones on average, but the seven deeper than 0.1 eV were 0.4 off and the worst 1.4; formation energies were 0.5 eV off for Schottky and Frenkel pairs, nearly all in halides, and a like calculation of neutral oxygen vacancies was 0.8 eV off."}, "notes": ["Charges from +1 to −1 were calculated, in a supercell of 48 atoms whose images lie 11.0 Å apart. There, at one mean-value k-point, away from Γ, VASP relaxed twelve defect structures with PBEsol, and then, with r²SCAN+rVV10, the best at each charge that the defect held. A relaxation stops, often at its first step in the second functional, once it is predicted to gain under 4 meV more in the first or 8 meV in the second, and that gain is counted. One that runs out of steps may have up to 50 meV left. The size correction (after Kumagai and Oba) uses a static permittivity of 9.9 to 13.0 by axis.", "Where La has a partly filled d or f shell, its levels are less sure, since r²SCAN misplaces such a shell.", "This La has its usual valence at a charge of +1, so at −1 the last electrons may be trapped on the host's atoms beside it. Only the nearest neighbours are listed, so longer bonds may be left out."], "caution": "Some of these results are doubtful; see the notes after them.", "structure": {"cell": {"a": 6.709, "b": 10.991, "c": 10.955}, "sites": [["Ba", "4b", 0, 0.2201, 0.25], ["Au", "8c", 0.003, 0.0932, 0.5971], ["Sn", "4a", 0.499, 0, 0], ["S", "8c", 0.2152, 0.3222, 0.0055], ["S", "8c", 0.2137, 0.4885, 0.3202]], "relaxed_in": "r²SCAN+rVV10", "starting_structure": "a calculated one from the Open Quantum Materials Database"}, "values": {"host_band_gap_eV": 1.48, "stable_charges": [1, -1], "further_charges_may_be_stable": true, "transition_levels": [{"charges": "+1/-1", "above_valence_band_eV": 1.15, "below_conduction_band_eV": 0.33}], "formation_energy_with_fermi_level_at_valence_band_top_eV": {"+1": 0.38, "-1": 2.68}, "formation_energy_with_fermi_level_in_mid_gap_eV": 1.12, "growth_for_these_energies": {"favours_the_defect": "most", "chemical_potentials_from_elements_at_0_K_eV": {"La": -6.25, "Ba": -5.21}, "in_equilibrium_with": ["elemental Au", "solid AuS from our own calculations", "solid SnS₂ from the Materials Project", "solid La₂SnS₅ from the Materials Project"]}}, "ground_state": {"method": "r²SCAN+rVV10", "program": "our DFT code", "energy_above_hull_meV_per_atom": 0, "magnetic_order": "none"}, "notes_on_the_results": {"notes": ["Aligned by the mean electrostatic potential, HSE06's valence-band top lies 0.28 eV below r²SCAN+rVV10's, and its conduction-band bottom 0.22 eV above r²SCAN+rVV10's, whose gap is 0.98 eV with the supercell's settings. These values leave out spin–orbit coupling, which narrows the ground state's gap by 0.08 eV. Unless it is said below, a deep level stays put while those edges move, so its depth changes by that edge's shift.", "The level (+1/−1) takes more than one electron at once, but there the charge 0 lies 0.06 eV higher with its electron self-trapped (and its self-interaction taken out), so near that a negative U isn't shown.", "At a charge of +1, it has 8 S at 3.03 to 3.32 Å and 2 Au at 3.77 Å, where Ba had 8 S at 3.24 to 3.42 Å and 2 Au at 3.83 Å. At a charge of −1, it has 8 S at 2.85 to 3.34 Å and 2 Au at 3.84 to 3.94 Å, where Ba had 8 S at 3.24 to 3.42 Å and 2 Au at 3.83 Å, and one S atom has moved 1.1 Å off its site.", "The following capture's numbers are only for information, and aren't settled, since one of its two states is never stable. At a charge of 0 the defect can capture a hole from the valence-band top, which frees 1.21 eV. The atoms then move, by 4.3 amu^½ Å in mass-weighted distance, and give 0.52 eV to phonons, so the emission peaks at 0.69 eV. Of that relaxation, 0.09 eV is the correction for the cell's size, mostly for the ions' polarisation beyond it. The motion and its forces are only those within the cell. By the forces that set off that motion, the phonons' mean energy is 26 meV, and so the Huang–Rhys factor is 20. That makes the band 0.27 eV wide at half its height in the cold, and 0.40 eV at 300 K. The two states' parabolas cross 0.23 eV up, which is the classical barrier to capture without light. Any error in HSE06's gap passes into these energies. This capture is at the level (+1/0), 1.21 eV above the valence-band top and 0.27 eV below the conduction-band bottom. That isn't among the levels above, since the state at a charge of 0 misses being stable by 0.06 eV where it comes nearest. In that state the electron traps itself. 26% of its orbital is on one Sn, with 43% in all on four S nearby. The Sn's 4 bonds to S, of 2.44 Å, lengthen by between 0.11 and 0.16 Å.", "With the Fermi level at the valence-band top, the formation energy is 1.59 eV at a charge of 0. By these runs that charge is never stable.", "The remaining notes are on the crystal's structure and ground state.", "At its size, the gap in r²SCAN+rVV10 is typically 20 to 40% too narrow, by our tests, and can be under half the real one."]}, "run_times": {"this_property": ["Our DFT code, r²SCAN single point, 2 runs (16 atoms): 16 s (32 k-points) and 35 s (108 k-points) on 4 vCPUs (AMD EPYC).", "Our DFT code, r²SCAN single point with band energies (16 atoms, 32 k-points, bands at 54 k-points): 18 s on 16 vCPUs (AMD EPYC).", "Our DFT code, r²SCAN single point with band energies, 2 runs (16 atoms): 30 s (63 k-points, bands at 4 k-points) and 47 s (32 k-points, bands at 8 k-points) on 4 vCPUs.", "Our DFT code, HSE06 single point with band energies (16 atoms, 63 k-points, bands at 1 k-point): 1.9 min on 32 vCPUs (AMD EPYC).", "Our DFT code, r²SCAN DFPT Γ-point phonons, permittivity and Born charges with their ground state (16 atoms, 75 k-points, further k-points of its own for the field's response): 2.8 min on 16 vCPUs (AMD EPYC).", "pydefect, finite-size charge corrections, 16 runs: 2 to 4 s each on 4 vCPUs, summing to 43 s.", "Its runs, timed or not, include those on the perfect crystal, and any on an element, but not those behind its hull of competing phases."]}}